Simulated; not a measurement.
{"formula": "ZrCl2", "space_group": "R3m", "property": "relaxed structure and ground state", "method": {"name": "optB86b-vdW", "program": "VASP 6.6.1", "in_general": "The crystal is relaxed with density functional theory in VASP, a plane-wave PAW code, using optB86b-vdW, a nonlocal van der Waals functional, with spin. DFT starts from a learned potential's guess (PET-MAD or PET-OMat) where that lies near the starting structure, and from the starting structure too where the guess goes far. A few collinear magnetic orders are tried wherever a moment survives, and the relaxation keeps the starting symmetry unless such an order lowers it. All this is at 0 K, for perfectly ordered crystals, without zero-point energy, spin–orbit coupling or a Hubbard U. VASP gives the energies, forces and stresses, and our own optimiser moves the atoms and the cell, with the stress corrected for the finite cutoff."}, "structure": {"cell": {"a": 3.38, "c": 19.382}, "sites": [["Zr", "3a", 0, 0, 0], ["Cl", "3a", 0, 0, 0.2447], ["Cl", "3a", 0, 0, 0.4219]], "relaxed_in": "optB86b-vdW", "starting_structure": "a measured one from the Crystallography Open Database", "before_relaxation": {"space_group": "R3m", "cell": {"a": 3.382, "c": 19.38}, "sites": [["Zr", "3a", 0, 0, 0], ["Cl", "3a", 0, 0, 0.246], ["Cl", "3a", 0, 0, 0.421]]}}, "values": {"volume_Å3_per_atom": 21.31, "density_g_per_cm3": 4.21, "formation_energy_eV_per_atom": -1.921, "band_gap_eV": 0.81, "least_direct_gap_eV": 1.49, "magnetic_order": "none"}, "measured": ["Measured at an unlisted temperature: a = 3.382 Å and c = 19.380 Å (Vestnik Moskovskogo Universiteta, Khimiya 14, 67, 1973; COD 1530902). The relaxed volume is 0.1% smaller. In the measured cell, the relaxed fractional coordinates put every atom within 0.03 Å of its measured place."], "notes_on_the_results": {"notes": ["Relaxed ZrCl₂: space group R3m, 3 atoms in the primitive cell, 21.31 Å³ per atom, 4.21 g/cm³", "Neighbours: Zr has 6 Cl at 2.60 Å and 6 Zr at 3.38 Å [ZrCl₆ trigonal prism]. Cl1 has 3 Zr at 2.60 Å. Cl2 has 3 Zr at 2.60 Å.", "The strongest bonds, judged by their lengths, form layers, and the shortest contact between those is Cl–Cl at 3.60 Å.", "Formation energy: −1.921 eV per atom, from hcp Zr (space group P6_3/mmc) and Cl₂ molecules.", "Magnetism: no moments. No lower state came from starting with parallel or opposed spins.", "Band gap (optB86b-vdW): 0.81 eV, indirect, from a point near k = (0.33, 0.34, 0.5) to a point near k = (0.13, 0.13, 0). The least direct gap is 1.49 eV, at the zone-boundary point k = (0, 0, 1.5). Here k is in the reciprocal axes of the conventional cell."]}, "run_times": {"this_calculation": ["VASP, optB86b-vdW single point, 4 runs (light settings): from 11 s (3 atoms, 81 k-points) to 35 s (6 atoms, 50 k-points, spin-polarised) on 16 vCPUs, summing to 76 s.", "The learned potential PET-OMat, finite-difference Hessian to precondition DFT's relaxation, 2 runs (3 atoms): 11 s each on 4 vCPUs (AMD EPYC).", "VASP, optB86b-vdW relaxation, 2 runs (3 atoms): 81 s (196 k-points, 6 steps) and 3.9 min (432 k-points, 3 steps) on 16 vCPUs (AMD EPYC).", "VASP, optB86b-vdW single point with band energies (3 atoms, 432 k-points, bands at 257 k-points): 65 s on 16 vCPUs (Intel Xeon).", "Together these used 2.1 vCPU-hours."]}}